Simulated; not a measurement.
{"formula": "V2W2Mo3", "space_group": "C2/m", "property": "surface energy and work function", "of": {"face": "(0 0 1)", "terminations": ["Mo, with V at 0.74 Å beneath it as cut", "V, with W at 0.71 Å beneath it as cut"]}, "method": {"name": "r²SCAN on a slab", "program": "dft", "known_error": "In our r²SCAN tests, work functions were 0.2 eV too low on average and up to 0.7 (37 faces of 16 crystals), and five elements' mean surface energies within 21% of measurement; compounds' are untested."}, "notes": ["The surface stress is rough: in our test on one face of a metal, it went from 0.8 to 1.9 N/m with the mesh and the thickness.", "The cut breaks 24.4 V–Mo (2.68 to 3.12 Å), 9.8 Mo–Mo (2.68 to 3.13 Å), 9.8 V–V (2.70 Å), 9.8 V–W (2.68 Å), 9.8 W–Mo (2.69 Å) and 4.9 W–W (3.10 Å) bonds per nm², for the two new faces together.", "The slab's two sides differ, so its energy and stress are their means, and any pair of numbers is in the order of the terminations.", "The slab is bare and stoichiometric. A learned potential (PET-OMat) chose its cut and starting positions, from which r²SCAN relaxed it, with its middle held. A reconstruction may have been missed, and no other thickness was tried.", "The values leave out spin–orbit coupling."], "values": {"mean_surface_energy_J_per_m2": 3.55, "work_function_eV": [3.38, 3.69], "mean_tensile_surface_stress_averaged_over_directions_N_per_m": 2.5, "outer_atoms_move_out_from_slab_middle_A": [{"Mo": -0.12}, {"V": -0.2}]}, "structure": {"cell": {"a": 9.312, "b": 4.404, "c": 5.15, "beta": 95.69}, "sites": [["V", "4i", 0.2844, 0, 0.1439], ["W", "4i", 0.4271, 0, 0.7165], ["Mo", "2a", 0, 0, 0], ["Mo", "4i", 0.1442, 0, 0.5754]], "relaxed_in": "r²SCAN", "starting_structure": "a calculated one from the Alexandria database", "slab": {"atoms": 21, "thickness_A": 15.4, "surface_cell": {"a": 4.4, "b": 5.15, "gamma": 64.7}}}, "ground_state": {"method": "r²SCAN", "program": "dft", "energy_above_hull_meV_per_atom": 12, "magnetic_order": "none"}, "notes_on_the_results": {"notes": ["Another cut of this face gives 3.59 J/m²."]}, "run_times": {"this_property": ["The learned potential PET-OMat, first guess at the structure, which DFT may not use (7 atoms): 7 s on 4 vCPUs (AMD EPYC).", "The learned potential PET-OMat, screening and relaxations of candidate slabs, 3 runs (at most 112 atoms): from 32 s (1 face) to 1.8 min (16 faces) on 16 vCPUs (AMD EPYC), summing to 3.0 min.", "r²SCAN relaxation in a fixed cell, 4 runs (cell with vacuum): from 33 s (35 atoms, 28 k-points, 5 steps) to 90 s (42 atoms, 35 k-points, 6 steps) on 16 vCPUs (Intel Xeon), summing to 4.3 min.", "r²SCAN single point, 8 runs: from 21 s (7 atoms, 1,980 k-points) to 2.4 min (42 atoms, 77 k-points, cell with vacuum) on 16 vCPUs (Intel Xeon), summing to 8.2 min.", "Together these used 4.1 vCPU-hours.", "These runs were for 4 cuts of its faces together."]}}